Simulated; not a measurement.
{"formula": "BaSr2RhO5", "space_group": "Immm", "property": "a calculation that gave no result", "of": {"calculation": "the phonons' Boltzmann equation", "settings": {"functional": "r2SCAN", "temperature": 300, "grain": 100}}, "method": {"name": "the phonons' Boltzmann equation, for the crystal as relaxed in r²SCAN", "program": "dft"}, "notes": ["The remaining notes are on the crystal's structure and ground state.", "r²SCAN can choose the wrong magnetic order, or give one to a crystal that really has none."], "caution": "Some of these results are doubtful; see the notes after them.", "structure": {"cell": {"a": 3.821, "b": 6, "c": 11.838}, "sites": [["Ba", "2a", 0, 0, 0], ["Sr", "4j", 0.5, 0, 0.2867], ["Rh", "2c", 0.5, 0.5, 0], ["O", "2d", 0.5, 0, 0.5], ["O", "8l", 0, 0.2356, 0.3728]], "relaxed_in": "r²SCAN", "starting_structure": "a calculated one, made by putting other elements into a structure from the Materials Project or the Crystallography Open Database and relaxing it with the learned potential PET-OMat"}, "ground_state": {"method": "r²SCAN", "program": "dft", "energy_above_hull_meV_per_atom": 0, "magnetic_order": "antiferromagnetic"}, "notes_on_the_results": {"notes": ["Those differ slightly, which adds to the error of any difference between the runs, and can by itself fail a check.", "The conductivity isn't settled, since in 2 of the first 2 pairs of displaced supercells the electrons settled with other magnetic moments than the crystal's at rest.", "The remaining notes are on the crystal's structure and ground state.", "In its magnetic order, a distortion shifts atoms by up to 0.02 Å, which is averaged out in the structure that is given.", "Without a U, the gap in r²SCAN of a compound with moments on an open d shell can be several times too narrow.", "The ground state leaves out spin–orbit coupling, which is strong on Rh, and can change or remove the moments, and with them the order and any gap."]}, "run_times": {"this_calculation": ["Drawing of randomly displaced supercells: 3 s on 4 vCPUs (AMD EPYC).", "r²SCAN single point, with its SCF unconverged (180 atoms, 8 k-points, spin-polarised): 4.3 h on 16 vCPUs (AMD EPYC).", "r²SCAN single point (180 atoms, 8 k-points, spin-polarised): 8.6 h on 32 vCPUs (Intel Xeon).", "r²SCAN single point, 3 runs (spin-polarised): from 4.1 min (108 atoms, 18 k-points) to 5.5 min (180 atoms, 8 k-points) on 16 vCPUs (AMD EPYC), summing to 14 min.", "Together these used 348 vCPU-hours."]}}